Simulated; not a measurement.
{"formula": "HfGe2O6", "space_group": "C2/c", "property": "point defect", "of": {"defect": "Al on Ge's site"}, "method": {"name": "r²SCAN supercell at one k-point, searched from several starting structures in PBEsol, corrected for its size, and set against HSE06's band edges", "program": "VASP 6.6.1, with our DFT code for the band edges and the permittivity, and pydefect 0.10.1 for the correction", "known_error": "Twenty-four acceptors' levels were 0.26 eV from measured ones on average, and mostly too deep; formation energies were 0.5 eV off for Schottky and Frenkel pairs, nearly all in halides, and a like calculation of neutral oxygen vacancies was 0.8 eV off."}, "notes": ["Charges from +3 to −1 were calculated, in a supercell of 72 atoms whose images lie 10.2 Å apart. There, at one mean-value k-point, away from Γ, VASP relaxed 15 defect structures with PBEsol, and then, with r²SCAN, the best at each charge that the defect held. A relaxation stops, often at its first step in the second functional, once it is predicted to gain under 4 meV more in the first or 8 meV in the second, and that gain is counted. One that runs out of steps may have up to 50 meV left. The size correction (after Kumagai and Oba) uses a static permittivity of 7.5 to 9.1 by axis.", "Only the nearest neighbours are listed, so longer bonds may be left out.", "The remaining notes are on the crystal's structure and ground state.", "The gap in r²SCAN is typically 20 to 30% too narrow, by our tests."], "caution": "Some of these results are doubtful; see the notes after them.", "values": {"stable_charges": null, "transition_levels": null}, "structure": {"cell": {"a": 10.187, "b": 9.296, "c": 5.649, "beta": 109.46}, "sites": [["Hf", "4e", 0, 0.107, 0.25], ["Ge", "8f", 0.2012, 0.417, 0.2505], ["O", "8f", 0.1147, 0.0627, 0.6298], ["O", "8f", 0.134, 0.4913, 0.953], ["O", "8f", 0.1456, 0.2405, 0.2303]], "relaxed_in": "r²SCAN", "starting_structure": "a calculated one from the Alexandria database"}, "ground_state": {"method": "r²SCAN", "program": "our DFT code", "energy_above_hull_meV_per_atom": 63, "magnetic_order": "none"}, "notes_on_the_results": {"notes": ["The band edges are HSE06's, by our DFT code, 6.0 eV apart. Aligned by the mean electrostatic potential, HSE06's valence-band top lies 0.82 eV below r²SCAN's, and its conduction-band bottom 0.38 eV above r²SCAN's, whose gap is 4.76 eV with the supercell's settings. These values leave out spin–orbit coupling, which hardly changes the ground state's gap. Unless it is said below, a deep level stays put while those edges move, so its depth changes by that edge's shift.", "The defect's levels aren't settled, since at a charge of +3 the whole cell rearranged. Started from the same rearrangement, the perfect supercell gains nothing that matters in PBEsol, so the rearrangement is the defect's own, and reaches too far for this cell.", "The study goes on without counting those runs of the defect, so none of the numbers below is settled. That leaves no calculated state at a charge of +3, though one there may be stable. It may lie far lower, so any formation energy below may be far too high, and any charge beyond those that were calculated is a guess. As the Fermi level rises through the gap, the defect's charge goes from 0 to −1. (0/−1) lies 1.95 eV above the valence-band top and 4.02 eV below the conduction-band bottom: its hole traps itself on a single O (one with 1 Al and 1 Ge neighbours). That comes from the closed shell's own orbital, counted from the band edge, which avoids the self-interaction that spreads such a carrier. This level moves with that edge, so HSE06's shift is no part of its depth. A missing state could only deepen the acceptor level.", "At a charge of −1, it has 4 O at 1.72 to 1.79 Å, where Ge had 4 O at 1.73 to 1.78 Å. At a charge of 0 the defect has the trapped hole. 84% of its orbital is on one O. The O's bond to Ge, of 1.70 Å, lengthens by 0.13 Å, and its bond to Al, of 1.73 Å, lengthens by 0.13 Å.", "Formation energy, not settled: 0.57 eV with the Fermi level in mid-gap (1.60 eV at the valence-band top and −2.41 eV at the conduction-band bottom), under the conditions of growth that favour the defect most, with chemical potentials, counted from the elements at 0 K, of −6.67 eV for Al and −3.25 eV for Ge, in equilibrium with O₂ gas at 1000 K and 1 bar, solid GeO₂ from the Materials Project and solid Al₂GeO₅ (structure by analogy). Where the energy is below zero, the defect would form until it had moved the Fermi level. These energies put the crystal 63 meV per atom above its competing phases of other formulas, so it is taken as level with them, which narrows the chemical potentials' range or fixes them.", "At a charge of 0 the defect can capture an electron from the conduction-band bottom, which frees 4.02 eV. Its luminescence isn't settled, since its levels aren't, so these numbers are only for information. The atoms then move, by 2.4 amu^½ Å in mass-weighted distance, and give 1.30 eV to phonons, so the emission peaks at 2.71 eV. Of that relaxation, 0.37 eV is the correction for the cell's size, mostly for the ions' polarisation beyond it. The motion and its forces are only those within the cell. By the forces that set off that motion, the phonons' mean energy is 69 meV, and so the Huang–Rhys factor is 19. That makes the band 0.71 eV wide at half its height in the cold, and 0.76 eV at 300 K. The two states' parabolas cross 1.4 eV up, which is the classical barrier to capture without light. Any error in HSE06's gap passes into these energies.", "At a charge of +3 at least one starting structure didn't settle, or rearranged the whole cell, and is left out.", "These further numbers aren't settled. A state at a charge of +3 isn't counted, since the whole cell rearranged. If it is counted, then by r²SCAN's own states, at +3, +2, +1, 0 and −1, without the trapped one, (+3/0) lies 0.70 eV above the valence-band top."]}, "run_times": {"this_property": ["Our DFT code, r²SCAN single point (18 atoms, 36 k-points): 16 s on 4 vCPUs (Intel Xeon Platinum 8259CL).", "Our DFT code, HSE06 single point (18 atoms, 24 k-points): 44 s on 16 vCPUs (AMD EPYC).", "Our DFT code, r²SCAN single point with band energies (18 atoms, 75 k-points, bands at 4 k-points): 16 s on 4 vCPUs (AMD EPYC).", "Our DFT code, r²SCAN DFPT Γ-point phonons, permittivity and Born charges with their ground state (18 atoms, 36 k-points, further k-points of its own for the field's response): 46 s on 16 vCPUs (AMD EPYC).", "pydefect, finite-size charge corrections, 25 runs: 2 to 4 s each on 4 vCPUs (AMD EPYC), summing to 70 s.", "Its runs, timed or not, include those on the perfect crystal, and any on an element, but not those behind its hull of competing phases."]}}